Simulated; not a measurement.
{"film": "Ru", "face": "Ru(0001)", "precursor": "Ru(C6H6)(tmm)", "co_reactants": ["CH3CH2OH"], "abbreviations": {"tmm": "trimethylenemethane, C4H6", "C6H6": "benzene, C6H6"}, "about": "A calculated cycle of thermal atomic layer deposition (ALD), in growth on one face of the film itself, so it says nothing of nucleation on another material. Its values are calculated, and use a measurement only where they say so. The precursor and the process may never have been tried, and volatility wasn't calculated. * marks an adsorbed species, (g) a gas and (s) a solid. Formulas show which atoms are joined, and no multiple bonds.", "caveat": "In rev-vdW-DF2's tests of this slab with Cl, CO and an adatom, a finer k-mesh than the energies' moved an energy of adsorption by up to 0.01 eV (0.5%), a wider cell (where the site was the same) by 0.01 eV (0.6%), and more held layers by 0.07 eV (3.3%), where the percentages are of those energies' mean size.", "series": ["Thermal ALD on Ru(0001) with CH3CH2OH, in which the metal's precursor changes", "Thermal ALD on Ru(0001) from Ru(C6H6)(tmm), in which the co-reactant changes", "Thermal ALD from Ru(C6H6)(tmm) and CH3CH2OH, in which the film or its face changes"], "conditions": "Ru(C6H6)(tmm) at 10 Pa for 2 s, then CH3CH2OH at 100 Pa for 10 s, each followed by 5 s in vacuum.", "method": {"slab": "The slab was cut from the crystal at rev-vdW-DF2's lattice (a = 2.711, c = 4.276 Å), and is 6.4 Å thick, with its lowest 50% of atoms held.", "dft": "Plane-wave PAW DFT in our DFT code. Each adsorbed fragment and each step was calculated alone on a slab about 11 to 14 Å wide. Learned potentials proposed poses and paths, and rev-vdW-DF2 gave the structures and the adsorbates' harmonic vibrations. r²SCAN+rVV10, optB88-vdW and RPBE are single points on those. optB88-vdW is close kin to rev-vdW-DF2, so their agreement shows little. RPBE has no dispersion, and can leave a molecule unbound on those structures, which acts as a false barrier to its landing, so its kinetics means little for bulky precursors.", "network": "The steps were listed by rule: the loss of each ligand, the scissions of small fragments, chosen transfers of H and of ligands, and the ways to volatile products. A step outside that list may be faster. A metal complex or silane that any of our cycles doses is taken only in the pose in which it lands, even where a step makes it on the face. Some have a form that is lower by 0.2 to about 2 eV, so such a step can be far too slow. A larger ligand breaks down only by the one or two routes that a rough search with the learned potential PET-MAD found easiest, and takes H in one order. That choice matters: for one Ru precursor, adding other cycles' carbon fragments cut the growth 7 to 600 times, and the precursor's own deposition thousands of times.", "rates": "Harmonic transition-state theory, on the adsorbates' own modes less a saddle's lowest, with those under 50 cm⁻¹ raised to that, and ideal gases with their full entropy. There's no tunnelling, and equivalent paths count once. Diffusion and a molecule's landing in its adsorbed state are assumed to have no barrier. An atom joins or leaves a solid, with no barrier, as a bare adatom. On a flat face a lone one usually lies well above the solid, so the last ligand may leave more easily at a real step or island. A metal atom can also do so with one of the face's O, as at a kink, and in a further run with one halogen. Either can give etching, which may or may not be real. Where DFT's layers of a compound film's own elements, or of Al or Zn, gather into islands, atoms also pass straight between those and the solids, which can speed etching as well as growth, though a step's values are a lone adatom's. Other atoms first have to leave theirs.", "simulation": "Our own mean-field rate equations, with 15 sites a nm² and nothing fitted to measurements, ran from the clean face for up to 100 cycles. Residues can go on building up for thousands, so even a growth that isn't marked as still changing may later fall, or stop. By-products never return, one with a metal, Si or B but no C or H leaves no faster than its vapour pressure in that functional allows (where it isn't also a reactant, and the calculated solids and 100 Pa of O2 can make it up; RPBE's is often many powers of ten above the others', and can give false etching), and the face keeps its structure. In a cycle, residues stay on top and block the face, and a solid that their chemical potentials favour is only noted. The precursor was also run by itself, on the steps that all its cycles on this face share, and once more with its metal's carbides, nitrides, oxides and phosphides free to grow and one atomic layer of the film within reach. Any carbon of its own can also become graphite, with no barrier, in a third such run, and in no other. In those three its own O, and its N except on a nitride, are crowded as its other fragments are. No other solid has a surface of its own, so the model can miss the growth of an oxide that ends a real window. The cycles ended sooner only where they repeated exactly, or were very slow to integrate. Any others are marked as still changing if their deposit varied by over 5% plus 0.005 atoms a nm² in the last 30, unless they swing. A swing's mean can depend on the time steps. Bare foreign adatoms that are under 1e-20 a site name no solid, unless the face also holds islands of them, or bare carbon chains.", "crowding": "A fragment's binding weakens as in DFT's layers of it, or of one with the same two or more atoms other than H, and steeply beyond the densest, which a small cell can make too sharp for a large ligand. Any other, and NH3, is raised by the layer's spreading pressure times its van der Waals footprint, and if it's volatile by at most its binding. Any attraction in DFT's layers is left out, unless single atoms gather into islands. A gas with a calculated vapour pressure counts as volatile above 1e-4 Pa, a sharp switch that can itself start or stop the growth. Only this cycle's own layers lend their curves, so another cycle on this face may crowd the same fragment differently. A molecule that may lie on top of the layer takes almost no room, so one that evaporates slowly can pile up past a layer. A metal complex's saddle is raised as its reactants are, and any other by the mean of its two sides. There are no hydrogen bonds between unlike species, so NH3 and H2O are hindered too much. In 5678 of our rev-vdW-DF2 calculations of a fragment or a saddle in a layer of another, made after this rule was chosen, the mean rise was 0.52 eV, and 0.80 eV by this rule, whose mean error was 0.50 eV (77% of the rises' mean size). 40% of those layers were of O, CO, Cl or F, and 75% on pure metals. A full layer can jam, since a step's products need their whole size in it, which can give a false lack of growth. Growth can be very sensitive to those sizes: making one residue 7% smaller cut one cycle's a hundredfold, and giving fragments that differ only in H their own sizes, in place of one, moved some onsets by over 200 K, in several functionals alike. The model also assumes that H crowds only H, that bare metal atoms crowd only each other, that a co-reactant's own O, N, halogen, Si, B, Al or Zn species crowd only each other (but for O beside a halide or oxide precursor), and that all the rest crowd each other. In DFT's layers those groups do crowd each other. The assumption stands in for a real layer's defects and for reactions on top of it, so the groups' amounts can add up to more than a real face holds. One further run has a single group. Where a layer was calculated in two cells, and its lone fragment binds more strongly in the wider one than in the narrower, that gain is left out, as is any smaller repulsion."}, "checks_against_measurements": ["This model missed our pass mark against published processes (70% of each outcome right, and temperatures within 50 K, better than guessing their median and 75% in order). So did an earlier version, whose cases guided its changes. It ran at its own doses, on flat faces, and is fitted to no case, but wasn't built blind to any. Growth counted, self-limited or not, at any temperature that the paper tried, unless one foreign solid stayed favoured. The figures are rev-vdW-DF2's. Its new cases are too few for a pass. Of 6 processes that grew the metal, it grew it in 3, but all of those are just old cases with one more dose. In 6 that grew an oxide or a nitride, it grew no metal, but nothing else either. For 7 precursors, its temperatures of decomposition were a mean 219 K from the published ones (42% of the absolute temperature; +162 K with its sign), or 120 K (23%; +40 K) if their carbon can become graphite, against 85 K for guessing their median. Many of the published ones are only upper bounds, and one is disputed. On the old cases, which are no test of the changes, it grew the metal in 19 of the 24 that did (RPBE in 4, and rev-vdW-DF2 in 2 if every adsorbate crowds every other), and wrongly in 3 of the 11 that didn't. It was off by 78 K (16%; +58 K) in 18 lowest reported temperatures of growth, against 47 K for guessing, and by 267 K (50%; +255 K) in 8 of decomposition, or 126 K (24%; +37 K) with graphite, against 86 K. Temperatures outside 50 to 650 °C count as those ends, and without graphite 9 of the 15 precursors didn't decompose below 650 °C. Most of the processes that grew the metal burn the ligands of Ru, Rh or Ir, and none confirms the model's growth from a chloride, or of a silicide or an aluminide.", "Against the tabulated enthalpies of 26 whole reactions of 12 precursors (halides, carbonyls and RuO₄), for each molecule of precursor, the mean absolute error was 1.57 eV (47% of the mean size) in rev-vdW-DF2, 1.59 (47%) in r²SCAN+rVV10, 1.94 (57%) in optB88-vdW and 1.76 (52%) in RPBE. Every one was too far uphill in every method, so the methods' spread doesn't show this error. VASP repeated three of them in all but RPBE, and was a further 0.05 to 0.36 eV uphill (2% to 13% of the error). In rev-vdW-DF2, 93 differences between them of over 0.3 eV (5.1 on average) were 15% off, and 95% had the right sign. So rev-vdW-DF2 missed our pass mark (0.5 eV and 15%). For 3 that burn two precursors' ligands, the mean absolute error was 5.53 eV (8.9% of the mean size) in rev-vdW-DF2, 4.46 (7.1%) in r²SCAN+rVV10, 5.67 (9.1%) in optB88-vdW and 4.88 (7.8%) in RPBE. So rev-vdW-DF2 missed our pass mark (the same).", "Against 15 barriers of small molecules on Ru, Rh, Ir and NiAl, derived from measurements (three are those of functionals that match molecular beams, one of them RPBE), the mean absolute error was 0.41 eV (46% of the mean size) in rev-vdW-DF2, 0.50 (55%) in r²SCAN+rVV10, 0.35 (39%) in optB88-vdW and 0.16 (18%) in RPBE. On average rev-vdW-DF2 put the 7 from the gas 0.56 eV (77%) too low, the 5 splittings on the surface 0.29 eV (31%) too low and the 3 recombinations 0.28 eV (22%) too high. In rev-vdW-DF2, 29 differences between them of over 0.2 eV (0.87 on average) were 58% off, and 86% had the right sign. So rev-vdW-DF2 missed our pass mark (0.2 eV and 25%, with differences under 50% off and 85% right in sign). RPBE met it. Trends between faces are barely tested. No measured case had a halogen, a precursor or a large ligand, or was on Mo or a silicide.", "Against 9 binding energies of H, O and small molecules on Ru, Rh and Ir, derived from measurements, the mean absolute error was 0.33 eV (29% of the mean size) in rev-vdW-DF2, 0.49 (43%) in r²SCAN+rVV10, 0.33 (29%) in optB88-vdW and 0.29 (25%) in RPBE. In rev-vdW-DF2, all of them were too strong. RPBE's error is mostly that of NH₃ and two alkanes, which it binds too weakly or not at all. In rev-vdW-DF2, 7 differences between them of over 0.2 eV (0.61 on average) were 25% off, and 100% had the right sign. So rev-vdW-DF2 missed our pass mark (0.2 eV and 25%, with differences under 50% off and 85% right in sign). Trends between faces are barely tested. No measured case had a halogen, a precursor or a large ligand, or was on Mo or a compound."], "this_network": {"fragments": 93, "steps": {"with a saddle": 119, "with no saddle on their lowest proposed path": 3, "with an estimated top": 2}, "layers": 12}, "how_steps_are_given": "Each functional's list is the reaction energy and the barrier (electronic, in eV), and log10 of the rate constant per second at 200, 300 and 400 °C. All are for the bare face, and count from reactants that lie apart, so crowding changes them. A rate is the constant times each reactant's coverage, and a landing's is for one site at its dose's pressure. The bonds and the prefactor are rev-vdW-DF2's, and the prefactor goes with the electronic barrier at 300 °C. The lists of fastest steps rank only scissions, chosen transfers and desorption, and not additions or most other reverse steps, which may be faster.", "cycle": {"simulation": "rev-vdW-DF2's at 400 °C", "outcome": "no growth of Ru, with solid C favoured", "route": "A closed route for one unit of film, which doesn't run at any useful rate. It's pieced together from the commonest steps in any of that simulation's cycles, with a preference for taking up a co-reactant and for ordinary by-products.", "net": {"reaction": "Ru(C6H6)(tmm)(g) + 4 CH3CH2OH(g) → Ru(s) + 4 CH3CHO(g) + 5 C2H4(g)", "electronic energy, and free energy at 200, 300 and 400 °C with each gas at 1 bar, in eV": {"rev-vdW-DF2": [3.05, -0.92, -1.63, -2.33], "r²SCAN+rVV10": [3.57, -0.39, -1.1, -1.8], "optB88-vdW": [2.73, -1.23, -1.94, -2.64], "RPBE": [1.83, -2.14, -2.84, -3.54]}, "agreement": "The functionals agree on the sign at 300 °C, where they differ by up to 1.74 eV, or 93% of its mean size.", "by_other_methods": {"about": "Enthalpy at 298 K, partly from measurement. The gases and the solid's free atoms are in each method, in Gaussians, with rev-vdW-DF2's vibrations. The atoms condense by their elements' measured enthalpies of sublimation (CRC Handbook, 2000), and a compound forms from its elements in rev-vdW-DF2. It has no spin–orbit coupling, whose lowering of a heavy atom would put deposition further downhill. No rate or simulation uses it. Against the tabulated enthalpies of 12 reductions of gaseous halides and oxides by H₂, the mean absolute error was 0.46 eV (20% of the mean size) in ωB97M-V, 0.55 (23%) in ωB97M(2) and 0.35 (15%) in CCSD(T). So ωB97M-V missed our pass mark (0.5 eV and 15%). On the 26 reactions by which the slabs' methods were checked, the mean absolute error was 0.72 eV (21% of the mean size) in ωB97M-V, 0.85 (25%) in ωB97M(2) and 0.32 (9.4%) in CCSD(T). On the 3 that burn ligands, the mean absolute error was 1.68 eV (2.7% of the mean size) in ωB97M-V, 1.68 (2.7%) in ωB97M(2) and 0.32 (2.1%) in CCSD(T) (on the 1 that gave a value). No scored case had Rh or Ir.", "enthalpy_at_25_°C_eV": {"CCSD(T)": 2.67, "ωB97M-V": 2.11, "ωB97M(2)": 3.14}}}, "doses": [{"dose": "Ru(C6H6)(tmm)", "sum": "Ru(C6H6)(tmm)(g) + 8 CCHC* → Ru(s) + 5 C2H4(g) + 12 C2*", "steps": [{"step": "Ru(C6H6)(tmm)(g) → Ru(C6H6)(tmm)*", "rev-vdW-DF2": [-1.74, 0.0, 3.7, 3.7, 3.6], "r²SCAN+rVV10": [-2.09, 0.0, 3.7, 3.7, 3.6], "optB88-vdW": [-1.64, 0.0, 3.7, 3.7, 3.6], "RPBE": [0.19, 0.19, -2.0, -1.5, -1.1]}, {"step": "Ru(C6H6)(tmm)* → Ru(CH2C(CH)CH2)(C6H6)* + H*", "rev-vdW-DF2": [-2.59, 0.62, 7.4, 8.3, 8.9], "r²SCAN+rVV10": [-2.74, 0.66, 7.0, 7.9, 8.6], "optB88-vdW": [-2.54, 0.66, 7.0, 7.9, 8.6], "RPBE": [-2.11, 0.4, 9.7, 10.2, 10.5], "bonds_at_the_saddle": "C–H 1.51 Å", "log10_prefactor": 13.7}, {"step": "Ru(CH2C(CH)CH2)(C6H6)* → Ru(C6H6)* + CH2C(CH)CH2*", "rev-vdW-DF2": [0.04, 0.33, 9.6, 10.2, 10.6], "r²SCAN+rVV10": [-0.04, 0.32, 9.6, 10.2, 10.6], "optB88-vdW": [0.05, 0.33, 9.6, 10.2, 10.6], "RPBE": [-0.12, 0.29, 10.0, 10.5, 10.9], "bonds_at_the_saddle": "Ru–C 2.75 Å", "log10_prefactor": 13.1}, {"step": "Ru(C6H6)* → Ru* + C6H6*", "note": "Its top is the highest of several saddles.", "rev-vdW-DF2": [-0.42, 0.63, 5.4, 6.4, 7.1], "r²SCAN+rVV10": [-0.5, 0.64, 5.3, 6.4, 7.1], "optB88-vdW": [-0.25, 0.75, 4.1, 5.3, 6.2], "RPBE": [0.34, 1.38, -2.7, -0.2, 1.5], "bonds_at_the_saddle": "Ru–C 2.63 Å", "log10_prefactor": 11.9}, {"step": "C6H6* → cyclo[CCHCHCHCHCH]* + H*", "rev-vdW-DF2": [0.28, 0.84, 5.3, 6.6, 7.6], "r²SCAN+rVV10": [0.26, 0.86, 5.0, 6.4, 7.4], "optB88-vdW": [0.35, 0.9, 4.6, 6.1, 7.1], "RPBE": [0.34, 0.89, 4.7, 6.2, 7.2], "bonds_at_the_saddle": "C–H 1.66 Å", "log10_prefactor": 14.0}, {"step": "cyclo[CCHCHCHCHCH]* → cyclo[CCCHCHCHCH]* + H*", "rev-vdW-DF2": [0.42, 1.08, 3.1, 5.0, 6.4], "r²SCAN+rVV10": [0.5, 1.18, 2.1, 4.2, 5.7], "optB88-vdW": [0.29, 0.96, 4.4, 6.1, 7.3], "RPBE": [-0.09, 0.61, 8.2, 9.2, 9.9], "bonds_at_the_saddle": "C–H 1.49 Å", "log10_prefactor": 14.6}, {"step": "cyclo[CCCHCHCHCH]* → CCHCHCHCHC*", "rev-vdW-DF2": [-0.94, 0.79, 5.3, 6.7, 7.7], "r²SCAN+rVV10": [-1.18, 0.81, 5.1, 6.5, 7.5], "optB88-vdW": [-0.72, 0.84, 4.8, 6.3, 7.3], "RPBE": [-0.4, 0.83, 4.9, 6.4, 7.4], "bonds_at_the_saddle": "C–C 2.00 Å", "log10_prefactor": 13.6}, {"step": "CCHCHCHCHC* → CCHCHCCHC* + H*", "rev-vdW-DF2": [-0.29, 0.53, 9.2, 9.9, 10.4], "r²SCAN+rVV10": [-0.29, 0.5, 9.5, 10.2, 10.7], "optB88-vdW": [-0.17, 0.61, 8.3, 9.2, 9.8], "RPBE": [-0.18, 0.64, 8.0, 8.9, 9.6], "bonds_at_the_saddle": "C–H 1.56 Å", "log10_prefactor": 14.5}, {"step": "CCHCHCCHC* → CCHCHC* + CHC*", "rev-vdW-DF2": [-0.03, 1.11, 2.3, 4.3, 5.7], "r²SCAN+rVV10": [-0.11, 1.12, 2.2, 4.2, 5.6], "optB88-vdW": [0.01, 1.16, 1.7, 3.8, 5.3], "RPBE": [-0.05, 1.13, 2.1, 4.1, 5.6], "bonds_at_the_saddle": "C–C 1.89 Å", "log10_prefactor": 14.0}, {"step": "CH2C(CH)CH2* → CH2C(C)CH2* + H*", "rev-vdW-DF2": [-0.33, 0.27, 11.1, 11.5, 11.8], "r²SCAN+rVV10": [-0.38, 0.26, 11.2, 11.6, 11.8], "optB88-vdW": [-0.29, 0.3, 10.7, 11.2, 11.5], "RPBE": [-0.29, 0.3, 10.7, 11.2, 11.5], "bonds_at_the_saddle": "C–H 1.59 Å", "log10_prefactor": 13.8}, {"step": "CH2C(C)CH2* → CH2C(C)CH* + H*", "rev-vdW-DF2": [0.1, 0.64, 7.6, 8.6, 9.3], "r²SCAN+rVV10": [0.06, 0.63, 7.7, 8.7, 9.4], "optB88-vdW": [0.21, 0.74, 6.5, 7.7, 8.5], "RPBE": [0.19, 0.72, 6.8, 7.9, 8.7], "bonds_at_the_saddle": "C–H 1.65 Å", "log10_prefactor": 14.2}, {"step": "CH2C(C)CH* → CH2C(C)C* + H*", "rev-vdW-DF2": [0.2, 0.74, 6.7, 7.8, 8.6], "r²SCAN+rVV10": [0.14, 0.72, 6.9, 8.0, 8.8], "optB88-vdW": [0.31, 0.85, 5.5, 6.8, 7.8], "RPBE": [0.33, 0.88, 5.2, 6.6, 7.6], "bonds_at_the_saddle": "C–H 1.65 Å", "log10_prefactor": 14.3}, {"step": "CH2C(C)C* → CH2CC* + C*", "rev-vdW-DF2": [-0.64, 0.5, 8.3, 9.3, 9.9], "r²SCAN+rVV10": [-0.77, 0.55, 7.8, 8.8, 9.5], "optB88-vdW": [-0.68, 0.42, 9.2, 10.0, 10.5], "RPBE": [-0.7, 0.29, 10.6, 11.1, 11.5], "bonds_at_the_saddle": "C–C 1.89 Å", "log10_prefactor": 13.7}, {"step": "CCHCHC* → CHCHC* + C*", "rev-vdW-DF2": [0.28, 1.3, -0.4, 1.9, 3.6], "r²SCAN+rVV10": [0.14, 1.3, -0.4, 2.0, 3.6], "optB88-vdW": [0.3, 1.33, -0.7, 1.7, 3.4], "RPBE": [0.34, 1.35, -1.0, 1.5, 3.2], "bonds_at_the_saddle": "C–C 2.00 Å", "log10_prefactor": 13.4}, {"step": "CHCHC* → CCHC* + H*", "rev-vdW-DF2": [0.09, 0.65, 7.6, 8.6, 9.3], "r²SCAN+rVV10": [0.06, 0.66, 7.5, 8.5, 9.2], "optB88-vdW": [0.17, 0.73, 6.7, 7.9, 8.7], "RPBE": [0.14, 0.7, 7.0, 8.1, 8.9], "bonds_at_the_saddle": "C–H 1.67 Å", "log10_prefactor": 14.3}, {"step": "CH2CC* → CH2C* + C*", "rev-vdW-DF2": [-0.57, 1.02, 2.2, 4.1, 5.4], "r²SCAN+rVV10": [-0.69, 1.01, 2.3, 4.1, 5.4], "optB88-vdW": [-0.57, 1.03, 2.1, 4.0, 5.3], "RPBE": [-0.53, 1.03, 2.1, 4.0, 5.3], "bonds_at_the_saddle": "C–C 2.02 Å", "log10_prefactor": 13.1}, {"step": "CCHC* → CHC* + C*", "times": "9", "rev-vdW-DF2": [-0.33, 0.91, 4.3, 5.9, 7.1], "r²SCAN+rVV10": [-0.47, 0.86, 4.7, 6.3, 7.4], "optB88-vdW": [-0.3, 0.95, 3.9, 5.6, 6.8], "RPBE": [-0.27, 0.96, 3.7, 5.5, 6.7], "bonds_at_the_saddle": "C–C 1.90 Å", "log10_prefactor": 13.9}, {"step": "Ru* → Ru(s)", "reaction_energy_eV": {"rev-vdW-DF2": -1.34, "r²SCAN+rVV10": -1.37, "optB88-vdW": -1.26, "RPBE": -1.24}}, {"step": "CHC* → C2* + H*", "times": "12", "rev-vdW-DF2": [0.48, 1.31, 0.7, 2.9, 4.5], "r²SCAN+rVV10": [0.42, 1.31, 0.7, 2.9, 4.5], "optB88-vdW": [0.52, 1.35, 0.3, 2.6, 4.2], "RPBE": [0.55, 1.37, 0.0, 2.4, 4.0], "bonds_at_the_saddle": "C–H 1.60 Å", "log10_prefactor": 14.4}, {"step": "C* + H* → CH*", "times": "6", "rev-vdW-DF2": [-0.05, 0.79, 4.9, 6.4, 7.5], "r²SCAN+rVV10": [0.04, 0.86, 4.2, 5.8, 7.0], "optB88-vdW": [-0.11, 0.79, 5.0, 6.4, 7.5], "RPBE": [-0.12, 0.78, 5.1, 6.6, 7.6], "bonds_at_the_saddle": "C–H 1.62 Å", "log10_prefactor": 13.4}, {"step": "CH* + C* → CHC*", "times": "6", "rev-vdW-DF2": [0.3, 1.35, -1.4, 1.1, 2.9], "r²SCAN+rVV10": [0.41, 1.48, -2.8, 0.0, 1.9], "optB88-vdW": [0.32, 1.36, -1.5, 1.1, 2.8], "RPBE": [0.26, 1.31, -0.9, 1.5, 3.2], "bonds_at_the_saddle": "C–C 2.12 Å", "log10_prefactor": 13.0}, {"step": "CHC* + H* → CH2C*", "times": "4", "rev-vdW-DF2": [0.1, 0.9, 3.8, 5.4, 6.6], "r²SCAN+rVV10": [0.18, 0.94, 3.3, 5.1, 6.3], "optB88-vdW": [-0.03, 0.91, 3.7, 5.4, 6.6], "RPBE": [-0.05, 0.89, 3.9, 5.6, 6.8], "bonds_at_the_saddle": "C–H 1.48 Å", "log10_prefactor": 13.4}, {"step": "CH2C* + H* → CH2CH*", "times": "5", "rev-vdW-DF2": [0.52, 0.62, 6.5, 7.7, 8.5], "r²SCAN+rVV10": [0.57, 0.66, 6.1, 7.3, 8.2], "optB88-vdW": [0.5, 0.62, 6.5, 7.7, 8.5], "RPBE": [0.49, 0.6, 6.7, 7.8, 8.6], "bonds_at_the_saddle": "C–H 1.52 Å", "log10_prefactor": 13.1}, {"step": "CH2CH* + H* → C2H4*", "times": "5", "rev-vdW-DF2": [0.31, 0.59, 6.7, 7.9, 8.7], "r²SCAN+rVV10": [0.35, 0.62, 6.4, 7.6, 8.4], "optB88-vdW": [0.27, 0.59, 6.7, 7.9, 8.7], "RPBE": [0.28, 0.58, 6.8, 8.0, 8.7], "bonds_at_the_saddle": "C–H 1.57 Å", "log10_prefactor": 13.1}, {"step": "C2H4* → C2H4(g)", "times": "5", "rev-vdW-DF2": [1.45, 1.45, 1.4, 4.1, 6.0], "r²SCAN+rVV10": [1.72, 1.72, -1.5, 1.7, 3.9], "optB88-vdW": [1.28, 1.28, 3.3, 5.6, 7.3], "RPBE": [0.53, 0.53, 11.2, 12.2, 12.9], "log10_prefactor": 16.9}]}, {"dose": "CH3CH2OH", "sum": "4 CH3CH2OH(g) + 12 C2* → 4 CH3CHO(g) + 8 CCHC*", "steps": [{"step": "CH3CH2OH(g) → CH3CH2OH*", "times": "4", "rev-vdW-DF2": [-0.83, 0.0, 5.1, 5.0, 5.0], "r²SCAN+rVV10": [-1.02, 0.0, 5.1, 5.0, 5.0], "optB88-vdW": [-0.88, 0.0, 5.1, 5.0, 5.0], "RPBE": [-0.03, 0.0, 1.5, 1.7, 1.8]}, {"step": "CH3CH2OH* → CH3CH2O* + H*", "times": "4", "rev-vdW-DF2": [-0.75, 0.72, 7.4, 8.4, 9.0], "r²SCAN+rVV10": [-0.83, 0.77, 6.9, 7.9, 8.6], "optB88-vdW": [-0.7, 0.77, 6.9, 7.9, 8.6], "RPBE": [-0.54, 0.85, 6.0, 7.1, 8.0], "bonds_at_the_saddle": "O–H 1.43 Å", "log10_prefactor": 14.7}, {"step": "CH3CH2O* → CH3CHO* + H*", "times": "4", "rev-vdW-DF2": [0.01, 0.74, 6.4, 7.6, 8.3], "r²SCAN+rVV10": [-0.02, 0.75, 6.2, 7.4, 8.2], "optB88-vdW": [0.1, 0.82, 5.5, 6.8, 7.7], "RPBE": [0.2, 0.87, 5.0, 6.4, 7.3], "bonds_at_the_saddle": "C–H 1.56 Å", "log10_prefactor": 14.0}, {"step": "CH3CHO* → CH3CHO(g)", "times": "4", "rev-vdW-DF2": [1.22, 1.22, 5.4, 7.5, 9.0], "r²SCAN+rVV10": [1.44, 1.44, 3.1, 5.6, 7.4], "optB88-vdW": [1.21, 1.21, 5.5, 7.6, 9.1], "RPBE": [0.2, 0.2, 13.0, 13.1, 13.1], "log10_prefactor": 18.3}, {"step": "C2* + H* → CHC*", "times": "12", "rev-vdW-DF2": [-0.48, 0.82, 4.7, 6.3, 7.4], "r²SCAN+rVV10": [-0.42, 0.89, 4.1, 5.7, 6.9], "optB88-vdW": [-0.52, 0.83, 4.7, 6.3, 7.3], "RPBE": [-0.55, 0.82, 4.8, 6.3, 7.4], "bonds_at_the_saddle": "C–H 1.60 Å", "log10_prefactor": 13.5}, {"step": "CHC* → CH* + C*", "times": "4", "rev-vdW-DF2": [-0.3, 1.04, 2.1, 3.9, 5.3], "r²SCAN+rVV10": [-0.41, 1.07, 1.8, 3.7, 5.1], "optB88-vdW": [-0.32, 1.03, 2.2, 4.0, 5.4], "RPBE": [-0.26, 1.05, 2.0, 3.9, 5.2], "bonds_at_the_saddle": "C–C 2.12 Å", "log10_prefactor": 13.1}, {"step": "CH* → C* + H*", "times": "4", "rev-vdW-DF2": [0.05, 0.84, 5.2, 6.6, 7.6], "r²SCAN+rVV10": [-0.04, 0.82, 5.4, 6.8, 7.8], "optB88-vdW": [0.11, 0.9, 4.6, 6.1, 7.2], "RPBE": [0.12, 0.9, 4.7, 6.2, 7.2], "bonds_at_the_saddle": "C–H 1.62 Å", "log10_prefactor": 14.1}, {"step": "CHC* + C* → CCHC*", "times": "8", "rev-vdW-DF2": [0.33, 1.23, 0.0, 2.3, 3.9], "r²SCAN+rVV10": [0.47, 1.34, -1.1, 1.4, 3.1], "optB88-vdW": [0.3, 1.25, -0.1, 2.2, 3.8], "RPBE": [0.27, 1.23, 0.1, 2.3, 3.9], "bonds_at_the_saddle": "C–C 1.90 Å", "log10_prefactor": 13.1}]}]}, "competing_reactions": {"fastest_steps_of_each_reactant_and_ligand": {"Ru(C6H6)(tmm)*": [{"step": "Ru(C6H6)(tmm)* → Ru(CH2C(CH)CH2)(C6H6)* + H*", "values": "as above"}, {"step": "Ru(C6H6)(tmm)* → Ru(cyclo[CCHCHCHCHCH])(tmm)* + H*", "rev-vdW-DF2": [-3.18, 0.7, 6.6, 7.6, 8.3], "r²SCAN+rVV10": [-3.56, 0.69, 6.6, 7.7, 8.4], "optB88-vdW": [-2.86, 0.78, 5.7, 6.9, 7.7], "RPBE": [-1.95, 0.75, 6.0, 7.2, 8.0], "bonds_at_the_saddle": "C–H 1.60 Å", "log10_prefactor": 13.7}, {"step": "Ru(C6H6)(tmm)* → Ru(tmm)* + C6H6*", "note": "Its top isn't a converged saddle, but is held where a learned potential's was.", "rev-vdW-DF2": [-2.85, -0.3, 1.8, 3.3], "r²SCAN+rVV10": [-3.17, 1.17, 0.1, 2.2, 3.6], "optB88-vdW": [-2.63, 1.16, 0.2, 2.2, 3.6], "RPBE": [-1.77, 1.18, 0.0, 2.0, 3.5], "log10_prefactor": 12.4}, {"step": "Ru(C6H6)(tmm)* → Ru(C6H6)(tmm)(g)", "rev-vdW-DF2": [1.74, 1.74, -1.8, 1.4, 3.5], "r²SCAN+rVV10": [2.09, 2.09, -5.6, -1.8, 0.9], "optB88-vdW": [1.64, 1.64, -0.8, 2.2, 4.3], "RPBE": [-0.19, 0.0, 13.0, 13.1, 13.1], "log10_prefactor": 16.6}], "CH3CH2OH*": [{"step": "CH3CH2OH* → CH3CH2OH(g)", "rev-vdW-DF2": [0.83, 0.83, 8.0, 9.4, 10.3], "r²SCAN+rVV10": [1.02, 1.02, 6.0, 7.8, 9.0], "optB88-vdW": [0.88, 0.88, 7.5, 9.0, 10.0], "RPBE": [0.03, 0.03, 13.0, 13.1, 13.1], "log10_prefactor": 16.7}, {"step": "CH3CH2OH* → CH3CH2O* + H*", "values": "as above"}, {"step": "CH3CH2OH* → CH2CH2OH* + H*", "rev-vdW-DF2": [-0.26, 0.59, 7.1, 7.9, 8.5], "r²SCAN+rVV10": [-0.38, 0.56, 7.4, 8.2, 8.7], "optB88-vdW": [-0.11, 0.7, 5.9, 6.9, 7.7], "RPBE": [0.13, 0.87, 4.1, 5.5, 6.4], "bonds_at_the_saddle": "C–H 1.52 Å", "log10_prefactor": 13.1}], "tmm*": [{"step": "tmm* → CH2C(CH)CH2* + H*", "rev-vdW-DF2": [0.2, 0.77, 6.4, 7.6, 8.4], "r²SCAN+rVV10": [0.14, 0.75, 6.6, 7.7, 8.5], "optB88-vdW": [0.34, 0.91, 5.0, 6.4, 7.4], "RPBE": [0.33, 0.88, 5.2, 6.6, 7.6], "bonds_at_the_saddle": "C–H 1.60 Å", "log10_prefactor": 14.4}], "C6H6*": [{"step": "C6H6* → cyclo[CCHCHCHCHCH]* + H*", "values": "as above"}, {"step": "C6H6* → C6H6(g)", "rev-vdW-DF2": [2.45, 2.45, -9.6, -5.1, -1.9], "r²SCAN+rVV10": [2.83, 2.83, -13.7, -8.5, -4.8], "optB88-vdW": [2.2, 2.2, -7.0, -2.9, -0.1], "RPBE": [0.64, 0.64, 9.6, 10.8, 11.6], "log10_prefactor": 16.4}]}, "the_precursor_alone": {"about": "One dose and purge of the precursor on the clean face at 400 °C, in rev-vdW-DF2's simulation.", "gases_given_off_less_taken_up_per_nm2": {"H2(g)": 7.4, "Ru(C6H6)(tmm)(g)": -2.1, "C6H6(g)": 0.92}, "left_on_each_nm2": {"CCHC*": 5.3}, "one_of_its_routes": "Ru(C6H6)(tmm)(g) → Ru(s) + C6H6(g) + 4/3 CCHC* + 7/3 H2(g)", "steps": [{"step": "Ru(C6H6)(tmm)(g) → Ru(C6H6)(tmm)*", "values": "as above"}, {"step": "Ru(C6H6)(tmm)* → Ru(CH2C(CH)CH2)(C6H6)* + H*", "values": "as above"}, {"step": "Ru(CH2C(CH)CH2)(C6H6)* → Ru(C6H6)* + CH2C(CH)CH2*", "values": "as above"}, {"step": "Ru(C6H6)* → Ru* + C6H6*", "values": "as above"}, {"step": "C6H6* → C6H6(g)", "values": "as above"}, {"step": "CH2C(CH)CH2* → CH2C(C)CH2* + H*", "values": "as above"}, {"step": "CH2C(C)CH2* → CH2C(C)CH* + H*", "values": "as above"}, {"step": "CH2C(C)CH* → CH2CC* + CH*", "times": "1/3", "rev-vdW-DF2": [-0.5, 0.8, 5.6, 7.0, 8.0], "r²SCAN+rVV10": [-0.6, 0.85, 5.0, 6.5, 7.6], "optB88-vdW": [-0.48, 0.77, 5.9, 7.2, 8.2], "RPBE": [-0.49, 0.66, 7.0, 8.2, 9.0], "bonds_at_the_saddle": "C–C 1.87 Å", "log10_prefactor": 14.0}, {"step": "CH2C(C)CH* → CH2C(C)C* + H*", "times": "2/3", "values": "as above"}, {"step": "CH2C(C)C* → CH2CC* + C*", "times": "2/3", "values": "as above"}, {"step": "CH2CC* → CH2C* + C*", "values": "as above"}, {"step": "CH2C* → CHC* + H*", "rev-vdW-DF2": [-0.1, 0.81, 6.2, 7.5, 8.4], "r²SCAN+rVV10": [-0.18, 0.77, 6.6, 7.8, 8.7], "optB88-vdW": [0.03, 0.94, 4.8, 6.3, 7.4], "RPBE": [0.05, 0.93, 4.9, 6.4, 7.4], "bonds_at_the_saddle": "C–H 1.48 Å", "log10_prefactor": 14.6}, {"step": "CH* + C* → CHC*", "times": "1/3", "values": "as above"}, {"step": "CHC* + C* → CCHC*", "times": "4/3", "values": "as above"}, {"step": "2 H* → H2*, with no saddle by assumption", "times": "7/3", "note": "Many starts of H2* fell apart as they relaxed on the learned potential PET-MAD, so the simulation lets it split and rejoin with no saddle, beside any path that has one. DFT didn't test that.", "reaction_energy_eV": {"rev-vdW-DF2": 0.71, "r²SCAN+rVV10": 0.77, "optB88-vdW": 0.67, "RPBE": 0.66}}, {"step": "H2* → H2(g)", "times": "7/3", "rev-vdW-DF2": [0.52, 0.52, 9.1, 9.9, 10.5], "r²SCAN+rVV10": [0.69, 0.69, 7.3, 8.5, 9.3], "optB88-vdW": [0.44, 0.44, 9.9, 10.6, 11.1], "RPBE": [0.28, 0.28, 11.6, 12.0, 12.3], "log10_prefactor": 14.5}, {"step": "Ru* → Ru(s)", "values": "as above"}]}, "by_thermodynamics": {"about": "Each reactant's most favourable overall reaction by itself or with the film, whatever its rate, among the calculated solids and this network's gases, by rev-vdW-DF2's free energy at 300 °C.", "Ru(C6H6)(tmm)": {"reaction": "Ru(C6H6)(tmm)(g) → Ru(s) + 7 C(s) + 3 CH4(g)", "electronic energy, and free energy at 200, 300 and 400 °C with each gas at 1 bar, in eV": {"rev-vdW-DF2": [-5.36, -6.56, -6.78, -6.99], "r²SCAN+rVV10": [-5.51, -6.7, -6.93, -7.14], "optB88-vdW": [-5.46, -6.66, -6.89, -7.1], "RPBE": [-4.43, -5.63, -5.85, -6.06]}, "agreement": "The functionals agree on the sign at 300 °C, where they differ by up to 1.08 eV, or 16% of its mean size."}, "CH3CH2OH": {"reaction": "CH3CH2OH(g) → 1/2 CO2(g) + 3/2 CH4(g)", "electronic energy, and free energy at 200, 300 and 400 °C with each gas at 1 bar, in eV": {"rev-vdW-DF2": [-0.68, -1.36, -1.48, -1.6], "r²SCAN+rVV10": [-0.68, -1.36, -1.48, -1.6], "optB88-vdW": [-0.71, -1.4, -1.52, -1.63], "RPBE": [-0.92, -1.61, -1.72, -1.84]}, "agreement": "The functionals agree on the sign at 300 °C, where they differ by up to 0.24 eV, or 15% of its mean size."}}, "decomposition_in_the_gas": {"method": "Single points in Gaussian bases in our DFT code, on PBE0-D3(BJ) structures, for the single steps that a search with the learned potential OrbMol-v2 found likeliest. Saddles have transition-state theory's rates, and bonds that break without one a ceiling, from rejoining at every collision. The rates are for 10 Pa of the vapour in 100 Pa of N2, and are forward ones alone, so less is lost where the products rejoin. Surfaces, chains and routes of several steps aren't counted, and can be far faster. Against 5 measured rates of silanes' and aluminium alkyls' eliminations at high pressure, the rates were off by a mean factor of 18.1 in ωB97M-V, 19.8 in PBE0-D3(BJ) and 86.0 in r²SCAN-D4. As free-energy barriers, in ωB97M-V, 8 differences between them of over 0.2 eV (0.68 on average) were 29% off, and 100% had the right sign. So ωB97M-V missed our pass mark (tenfold, with differences under 50% off and 85% right in sign). No transition metal's rate was checked, nor the slowing at low pressure. These rates aren't in the simulation.", "Ru(C6H6)(tmm)": {"fastest_at_400_°C": "Ru(C6H6)(tmm) → Ru(tmm) + C6H6", "doubts": ["Some of these results are doubtful; see the notes after them."], "log10 of a ceiling on the calculated channels' forward rate per second at 200, 300 and 400 °C": {"ωB97M-V": [-11.8, -6.5, -2.8], "PBE0-D3(BJ)": [-12.4, -7.0, -3.2], "r²SCAN-D4": [-13.9, -8.2, -4.2], "ωB97M(2)": [-18.7, -12.2, -7.6], "CCSD(T)": [-16.1, -10.0, -5.8]}, "notes_on_the_results": {"doubts": ["ωB97M-V's energy of Ru(C6H6)(tmm) → Ru(tmm) + C6H6 is 39 kJ/mol below CCSD(T)'s 324 (both electronic), so the main value is unsure.", "The energy of Ru(C6H6)(tmm) → Ru(tmm) + C6H6 by ωB97M(2) lies 44 kJ/mol outside the other functionals' 285 to 304 (all electronic). Either side may be wrong."]}}, "CH3CH2OH": {"fastest_at_400_°C": "CH3CH2OH → C2H4 + H2O", "log10 of the calculated channels' forward rate per second at 200, 300 and 400 °C": {"ωB97M-V": [-16.4, -11.2, -7.5], "PBE0-D3(BJ)": [-16.1, -10.9, -7.2], "r²SCAN-D4": [-14.7, -9.7, -6.2], "ωB97M(2)": [-16.9, -11.6, -7.8], "CCSD(T)": [-17.1, -11.8, -7.9]}}}}, "simulated_growth": {"about": "Simulated every 25 °C. Growth is the metal's atoms a nm² in the last cycle, and counts from 0.15. It's unlimited, as in chemical vapour deposition, if it's over 30 or if a dose of the precursor by itself still deposits over a quarter as much after 200 to 1,900 s of it, on the shared steps, which lack any traps or routes that this cycle's add. That deposit may then still be changing, by tenfold or more. What one reactant deposits otherwise is named at about that share, and etching is a net loss of the metal. Such rates assume an endless supply of gas. Self-limited growth needn't be saturated, since the cycle may clear the residues that stop a reactant by itself. A window is where growth is self-limited, the metal's share of the deposit is within 9 at.% of the film's, the precursor doesn't go on depositing with its residues, and no foreign solid is named. One is named only if it's favoured at the end of every dose (in unlimited growth, of the precursor's), among the elements and the incomplete set of compounds, nearly all binary, that were calculated. The face also has to hold over one atom a nm² of each of its foreign elements, even if only in whole ligands, so a solid may be favoured within a window too. Of several, the one that gains most for each of its atoms is named, though another may be more stable. All four functionals put every checked deposition from a halide, a carbonyl or RuO4 too far uphill, by about half of its enthalpy's mean size, so a lack of growth, or etching, may be false even where they agree.", "doubt": "The precursor's carbon has no sink in the model's main runs, so any that stays shuts the face, and limits the growth by assumption. A lack of deposition by the precursor alone, or a window's upper end, is therefore no sign that it's stable. In the other limit, if its carbon can also become graphite with no barrier, which may be too easy, the precursor alone first goes on depositing at 275 °C in rev-vdW-DF2. Only bare C atoms and chains become graphite, so any other fragments can jam the face, and delay that by over 100 K.", "rev-vdW-DF2": {"outcomes": {"50 to 650 °C": "no growth of Ru, with solid C favoured"}, "°C": [100, 150, 200, 250, 300, 350, 400], "Ru in a cycle": [0, 0, 0, 0, 0, 0, 0], "Ru from the precursor alone, with no sink for its carbon": [0, 0, 0, 0, 0, 0, 0], "Ru from the precursor alone, if its residues can form solids, and its carbon graphite, with no barrier": [0, 0, 0.0085, 0, 5.3, 26, 970], "C left in broken ligands by its first dose": [14, 14, 14, 15, 15, 16, 16], "at_400_°C_where_the_cycles_give_no_growth": {"left_on_each_nm2": {"CCHC*": 5.3}, "most_limiting_step": "C2H2* → C2H2(g), in the dose and purge of CH3CH2OH. Its barrier on the bare face is 3.22 eV. Made ten times faster both ways, it raises the growth a few cycles later from 4.1e-05 to 0.00011, the most of 19 tried that pile up no residue. Over the last 20 of 200 more cycles the mean growth is 0.00041 with that haste, and 4.1e-05 without."}}, "r²SCAN+rVV10": {"outcomes": {"50 to 650 °C": "no growth of Ru, with solid C favoured"}, "°C": [100, 150, 200, 250, 300, 350, 400], "Ru in a cycle": [0, 0, 0, 0, 0, 0, 0], "Ru from the precursor alone, with no sink for its carbon": [0, 0, 0, 0, 0, 0, 0], "Ru from the precursor alone, if its residues can form solids, and its carbon graphite, with no barrier": [0, 0, 0, 2.9, 4.7, 5.8, 29], "C left in broken ligands by its first dose": [13, 12, 12, 14, 15, 15, 16], "at_400_°C_where_the_cycles_give_no_growth": {"left_on_each_nm2": {"CCHC*": 5.3, "O*": 0.091}, "most_limiting_step": "None was confirmed. Making C2* + O* → CCO* ten times faster both ways raises the growth a few cycles later from 8.8e-05 to 0.00045, the most of 20 tried that pile up no residue, but that gain fades. Over the last 20 of 200 more cycles the mean growth is 1.4e-05 with that haste, and 5.3e-05 without. No other step was followed so long."}}, "optB88-vdW": {"outcomes": {"50 to 650 °C": "no growth of Ru, with solid C favoured"}, "°C": [100, 150, 200, 250, 300, 350, 400], "Ru in a cycle": [0, 0, 0, 0, 0, 0, 0], "Ru from the precursor alone, with no sink for its carbon": [0, 0, 0, 0, 0, 0, 0], "Ru from the precursor alone, if its residues can form solids, and its carbon graphite, with no barrier": [0, 0, 0, 0, 5.0, 80, 2200], "C left in broken ligands by its first dose": [15, 14, 15, 15, 15, 16, 16], "at_400_°C_where_the_cycles_give_no_growth": {"left_on_each_nm2": {"CCHC*": 5.3}, "most_limiting_step": "C2H2* → C2H2(g), in the dose and purge of CH3CH2OH. Its barrier on the bare face is 3.00 eV. Made ten times faster both ways, it raises the growth a few cycles later from 0.00046 to 0.0024, the most of 15 tried that pile up no residue. Over the last 20 of 200 more cycles the mean growth is 0.0026 with that haste, and 0.00046 without."}}, "RPBE": {"outcomes": {"50 to 300 °C": "no growth of Ru", "325 to 650 °C": "no growth of Ru, with solid C favoured"}, "°C": [100, 150, 200, 250, 300, 350, 400], "Ru in a cycle": [0, 0, 0, 0, 0, 0, 0], "Ru from the precursor alone, with no sink for its carbon": [0, 0, 0, 0, 0, 0, 0], "Ru from the precursor alone, if its residues can form solids, and its carbon graphite, with no barrier": [0, 0, 0, 0, 0, 0, 0], "C left in broken ligands by its first dose": [0, 0, 0, 0, 0.012, 0.025, 0.049], "at_400_°C_where_the_cycles_give_no_growth": {"left_on_each_nm2": {"C*": 2.7}, "most_limiting_step": "The face is still slowly filling with C, of which the doses remove less than they bring."}}, "rev-vdW-DF2, if every adsorbate crowds every other": {"50 to 650 °C": "no growth of Ru, with solid C favoured"}}, "one_simulated_cycle": {"about": "Cycle 73 of rev-vdW-DF2's simulation at 400 °C, on each nm². Only the largest amounts are given.", "doses": [{"dose": "Ru(C6H6)(tmm)", "gases_given_off_less_taken_up": {}, "left_after_its_purge": {"CCHC*": 5.3}}, {"dose": "CH3CH2OH", "gases_given_off_less_taken_up": {}, "left_after_its_purge": {"CCHC*": 5.3}}]}, "simulated_window_up_to_400_°C": {"rev-vdW-DF2": "none", "r²SCAN+rVV10": "none", "optB88-vdW": "none", "RPBE": "none", "agreement": "No functional has one.", "rev-vdW-DF2, if every adsorbate crowds every other": "none"}}